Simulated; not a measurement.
{"formula": "In3AlO6", "space_group": "R-3", "property": "point defect", "of": {"defect": "interstitial In"}, "method": {"name": "HSE06 supercell at one k-point, with the atoms held where r²SCAN left them after a search in PBEsol, and corrected for its size", "program": "VASP 6.6.1, with our DFT code for the band gap and the permittivities, and pydefect 0.10.1 for the correction"}, "notes": ["Charges from +3 to +1 were calculated, in a supercell of 80 atoms whose images lie 10.5 Å apart. There, at one mean-value k-point, away from Γ, VASP relaxed seven defect structures with PBEsol, and then, with r²SCAN, the best at each charge that the defect held. A relaxation stops, often at its first step in the second functional, once it is predicted to gain under 4 meV more in the first or 8 meV in the second, and that gain is counted. One that runs out of steps may have up to 50 meV left. The size correction (after Kumagai and Oba) uses a static permittivity of 10.0 to 11.1 by axis.", "Each charge's spin was chosen at a k-point that splits degenerate levels, and in PBEsol unless another came close there, so a higher one may be the true one. Only its likeliest places were calculated, so a lower one may have been missed. Only the nearest neighbours are listed, so longer bonds may be left out.", "The remaining notes are on the crystal's structure and ground state.", "The gap of an oxide of Zn, Cd, In or tetravalent Sn in r²SCAN is often half the real one."], "caution": "Some of these results are doubtful; see the notes after them.", "values": {"host_band_gap_eV": 3.34, "stable_charges": null, "transition_levels": [{"charges": "+3/+2", "above_valence_band_eV": null, "below_conduction_band_eV": null}, {"charges": "+2/+1", "above_valence_band_eV": null, "below_conduction_band_eV": null}, {"charges": "+1/0", "above_valence_band_eV": null, "below_conduction_band_eV": null}]}, "structure": {"cell": {"a": 8.851, "c": 10.459}, "sites": [["In", "18f", 0.0422, 0.267, 0.2066], ["Al", "3a", 0, 0, 0], ["Al", "3b", 0, 0, 0.5], ["O", "18f", 0.0246, 0.1979, 0.4031], ["O", "18f", 0.0265, 0.1829, 0.8877]], "relaxed_in": "r²SCAN", "starting_structure": "a calculated one from the Alexandria database"}, "ground_state": {"method": "r²SCAN", "program": "our DFT code", "energy_above_hull_meV_per_atom": 25, "magnetic_order": "none"}, "notes_on_the_results": {"notes": ["VASP then ran HSE06 on three of the defect's structures and on the perfect cell, with the atoms held. Those are the states that were stable in r²SCAN or might become so, and the hybrid hasn't tested any other charge. The valence-band top is the perfect cell's highest level, moved by r²SCAN's step from its k-point to the true top, and the gap of 3.3 eV is HSE06's by our DFT code.", "A carrier is widely spread in the hybrid. In so small a cell its exchange with itself and the size correction then make its level too deep, so that isn't settled.", "As the Fermi level rises through the gap, the defect's charge seems to go from +3 to +2, then +1, then 0. (+3/+2) isn't settled, and came out 2.96 eV above the valence-band top and 0.37 eV below the conduction-band bottom. (+2/+1) isn't settled: at a charge of +1, a further electron may well be held like the one before it, but this method can't show by how much. (+1/0) isn't settled: at a charge of +1, a further electron may well be held like the one before it, but this method can't show by how much. It isn't known whether the defect can turn negative.", "Counting from the valence-band top, the study from r²SCAN's energies, in the same gap, has (+3/+2) at 2.80 eV; (+2/+1) not settled; (+1/0) not settled. That study's energy at a charge of +2 isn't plain r²SCAN's, whose self-interaction tends to spread a carrier. The trapped electron's energy is taken from its orbital, as calculated in the same structure without that carrier. Not all of that study's levels are settled.", "At a charge of +3, it has 6 O at 2.09 to 2.20 Å. At a charge of +2, with one unpaired electron, it has 6 O at 2.09 to 2.22 Å.", "At a charge of +2 a carrier has a wide orbital, which in so small a cell gains up to 0.14 eV too much by exchange with itself, so it may be bound that much less. With self-interaction taken out, the study in r²SCAN traps an electron 0.54 eV from the conduction-band bottom, at a charge of +2. Methods can differ by half an eV or more on such a carrier, even on one structure.", "HSE06 often makes so wide a gap too narrow, by a few tenths of an eV or, in the widest, by over 2 eV, so levels may lie further from one edge or both than is given, and one just inside the true gap may be missed."], "on_the_method": {"known_error": "This sort of defect wasn't checked systematically, but donors' levels deeper than 0.1 eV were 0.3 eV from measured ones on average, and anion vacancies' 0.5 eV."}}, "run_times": {"this_property": ["Our DFT code, r²SCAN single point (20 atoms, 54 k-points): 8 s on 4 vCPUs (AMD EPYC).", "Our DFT code, HSE06 single point with band energies (20 atoms, 54 k-points, bands at 2 k-points): 81 s on 16 vCPUs (AMD EPYC).", "Our DFT code, r²SCAN single point with band energies (20 atoms, 81 k-points, bands at 4 k-points): 9 s on 4 vCPUs (AMD EPYC).", "Our DFT code, r²SCAN DFPT Γ-point phonons, permittivity and Born charges with their ground state (20 atoms, 81 k-points, further k-points of its own for the field's response): 68 s on 16 vCPUs (AMD EPYC).", "pydefect, finite-size charge corrections, 17 runs: 2 to 3 s each on 4 vCPUs, summing to 36 s.", "Its runs, timed or not, include those on the perfect crystal, and the semilocal search for the defect's structures."]}}